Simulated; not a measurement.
{"subject": "A step of wet etching: the Si–O bond of Si(OH)₃–OH, attacked in water by acetic acid, with 3 further water molecules", "context": "The molecule can be a dissolved product of etching. The etchant is met in etchants and developers with acetic acid. Clusters and etchants are crossed systematically, so this needn't be a workable etch, and one step's rate isn't a film's etch rate.", "cluster_smiles": "O[Si:1](O)(O)[OH:2]", "etchant_smiles": "[OH:3]C(C)=O", "numbered_atoms": "1 is the centre, 2 leaves it, and 3 or an atom like it attacks. Protons on N, O, S and halogens are free to move, so the names are of the starting forms.", "total_charge": 0, "method": {"search": "A learned potential (OrbMol-v2), with a correction for the solvent that we fitted to DFT, searched at random for the complexes, intermediates and saddles, with protons passing directly or by way of the other molecules. It kept only paths on which the named etchant breaks the named bond, though a water may bind the centre too, and which leave the cluster's other bonds whole. So an attack by another of the molecules, on another bond or on a capping group may be faster. Most of that search ran on a quicker network that we taught to copy the potential, which then refined the lowest. All structures are closed shells, so no path by way of radicals, or of the solid's own electrons and holes, was searched.", "structures_and_vibrations": "B3LYP-D4 in PySCF, in a C-PCM continuum of water with SMD's radii (but at least 2 Å for metals), then converged the lowest candidates, followed each saddle downhill to both its ends by relaxations in short steps, and gave the vibrations, by differences of its forces. Its basis is def2-SVP on H to F, and def2-TZVP on heavier atoms without the main groups' f functions, with diffuse functions on N, chalcogens and halogens. Every structure, vibration and energy here is from DFT or beyond. ", "energies": "Final energies are single points by PySCF, in the def2-TZVPD basis with density fitting, in SMD's continuum of water at 25 °C, with SMD18's radii for Br and I and at least 2 Å for each metal. Elements past Kr have def2's scalar-relativistic core potentials, and there is no other relativity, no spin–orbit coupling and no counterpoise correction. The second continuum is C-PCM, with 1.2 times the van der Waals radii (1.32 Å for H, and at least 2.4 Å for metals) and no surface tensions. The values in a vacuum are on the same structures. There most ions with two or more negative charges don't bind their last electrons, which only the basis holds in. CCSD(T) is a composite estimate of its basis limit in a vacuum, with ωB97M-V's solvation energy added: Hartree–Fock in quadruple zeta, MP2's correlation extrapolated from triple and quadruple zeta (both by PySCF), and Psi4's DLPNO-CCSD(T) less its local MP2 in triple zeta, with its normal cut-offs, but for a tight one on pairs and looser ones on triples. The bases are jun-cc-pV(n+d)Z for H, B to F and Al to Cl, cc-pwCVnZ for the d block, and aug-cc-pwCVnZ less its highest diffuse shell for the heavier p block, with core potentials from Cu on. The d block's outer cores and the heavier p block's d shells are correlated, and other cores are frozen. On 14 small reactions of ours, the local approximation was 0.014 eV (0.6% of their mean size) from canonical CCSD(T) on average, and at most 0.04 eV (3%), and bound every complex a little too weakly.", "charges_and_bond_orders": "Charges, Wiberg's bond orders (both in intrinsic atomic orbitals) and frontier levels are ωB97M-V's in SMD. Atoms are numbered by their lines in that point's own structure, and angles are in degrees.", "free_energies": "A free energy adds to each method's energy the zero-point and thermal terms of a rigid rotor and harmonic oscillator, with Grimme's free-rotor entropy for soft modes, at 1 mol/L. Each state is the lowest arrangement that was found for it, with no symmetry number or entropy of conformers, so values are for one bond. Changes of conformer and of hydrogen bonds, the moves of protons away from an intermediate's centre or within the reactants' and products' complexes, and a metal's uptake of water are all taken to be fast.", "barriers_and_rates": "The barrier is the largest rise in free energy along the path, from the separate reactants, their complex, or any intermediate that is reached before that rise's top. B3LYP-D4, with estimated thermal terms, judges which minima off the path are so reached. But where such a minimum seemed deep enough to raise the barrier, and its way in lay within about 30 kJ/mol of that top, ωB97M-V at 25 °C settles it for all methods. Every method's barrier is along the path that is lowest by ωB97M-V, which needn't be its own lowest. Rates are Eyring's, with no tunnelling or recrossing. The continuum is that of pure water at 25 °C at every temperature, which is a rough stand-in for a hot or concentrated bath, and its own entropy is counted in the energy. Bringing molecules together costs a gas's entropy here, so a barrier from the separate reactants probably grows too fast with temperature, by roughly 15 kJ/mol in 100 K, and these rates give no reliable activation energy."}, "known_errors": "These calculations missed their check against measurements, in every method. On 31 measured rates of molecules in water, ωB97M-V's barriers are 13 kJ/mol (17%) off on average, which is over a hundredfold in rate. It orders 49 of 53 clearly different pairs of molecules' rates rightly, but its differences are about as far off as the measured ones are large. Against 19 etch rates of Si, Ge and their compounds, each taken as one site's barrier, it's 27 kJ/mol (30%) off, and orders only 16 of 21 clear pairs rightly, so it doesn't predict selectivities. Its 22 activation energies are 30 kJ/mol (51%) too low on average. No molecule tested an oxidation, fluoride's attack on Si, or any bond of Si or Ge but Si–O, and nothing tested HfO₂, ZrO₂, a low-k film or any III–V compound but AlN. For Si–O bonds, ωB97M-V's barriers are 13 kJ/mol (19%) too high on average for four methylsiloxanes with H₃O⁺ and OH⁻, but 30 (30%) too low against six etch rates of silica. In our own tests, three new searches in place of the one, with an earlier and less thorough way of following them up, moved 102 barriers by 4 kJ/mol (6%) on average, 13 of them by over 10, and by at most 26. Converging and vibrating the structures again in a triple-zeta basis on every atom moved 21 smaller cases' barriers by 1.2 kJ/mol (1.4%) on average, and by at most 4. The forces leave out the grid's response. Adding it, on a finer grid, moved 34 structures' free energies by 0.3 kJ/mol on average (0.4% of a typical barrier), and by at most 3.", "separate_reactants": {"about": "The zero of every level is the cluster alone at 1 mol/L, and the etchant together with its waters at 1 mol/L, each in the continuum.", "cluster": {"centre": "Si2", "centre's_charge": 1.97, "centre's_neighbours": [{"atoms": "Si2–O5", "group": "OH, which leaves", "length_ang": 1.635, "bond_order": 0.75, "charge": -0.92, "hydrogen_bonds_accepted": 0}, {"atoms": "Si2–O1", "group": "OH", "length_ang": 1.635, "bond_order": 0.75, "charge": -0.92, "hydrogen_bonds_accepted": 0, "angle_from_the_leaving_atom": 114}, {"atoms": "Si2–O3", "group": "OH", "length_ang": 1.635, "bond_order": 0.75, "charge": -0.92, "hydrogen_bonds_accepted": 0, "angle_from_the_leaving_atom": 101}, {"atoms": "Si2–O4", "group": "OH", "length_ang": 1.635, "bond_order": 0.75, "charge": -0.92, "hydrogen_bonds_accepted": 0, "angle_from_the_leaving_atom": 114}], "highest_filled_eV": -11.397, "lowest_empty_eV": 0.559}, "etchant_with_its_waters": {"molecules": "C₂H₄O₂ + 3 H₂O", "highest_filled_eV": -10.681}}, "mechanism": "associative: the centre takes a new group, and the bond breaks afterwards", "lowest_path_found": [{"point": "the reactants' complex", "molecules": "SiH₄O₄ + C₂H₄O₂ + 3 H₂O", "free_energy_at_25_C_kJ_per_mol": {"ωB97M-V": 15.7, "PBE0-D3(BJ)": 11.8, "r²SCAN-D4": 11.7, "LC-ωPBE-D3(BJ)": 18.3, "ωB97M-V in C-PCM": 15.6}, "energy_without_thermal_terms_by_ωB97M-V_kJ_per_mol": -44.5, "centre": "Si2", "centre's_charge": 1.94, "centre's_neighbours": [{"atoms": "Si2–O5", "group": "OH, which leaves", "length_ang": 1.654, "bond_order": 0.69, "charge": -0.9, "hydrogen_bonds_accepted": 1}, {"atoms": "Si2–O1", "group": "OH", "length_ang": 1.623, "bond_order": 0.78, "charge": -0.94, "hydrogen_bonds_accepted": 0, "angle_from_the_leaving_atom": 106}, {"atoms": "Si2–O3", "group": "OH", "length_ang": 1.631, "bond_order": 0.77, "charge": -0.95, "hydrogen_bonds_accepted": 0, "angle_from_the_leaving_atom": 112}, {"atoms": "Si2–O4", "group": "OH", "length_ang": 1.638, "bond_order": 0.75, "charge": -0.94, "hydrogen_bonds_accepted": 0, "angle_from_the_leaving_atom": 110}]}, {"point": "held point 1", "what": "No clearly lower saddle was found for this part, in which Si2–O9 forms. So B3LYP-D4 held that bond at a series of lengths, and relaxed each structure from its neighbour, starting from an arrangement that the learned potential had searched for. This is that scan's highest point.", "scan's_lengths_ang": [1.85, 1.88, 2.03, 2.2, 2.37, 2.53], "scan's_B3LYP-D4_energies_above_a_minimum_with_the_bond_whole_kJ_per_mol": [1.3, 1.5, 7.2, 15.0, 18.7, 19.1], "free_energy_at_25_C_kJ_per_mol": {"ωB97M-V": 69.8, "PBE0-D3(BJ)": 62.8, "r²SCAN-D4": 56.5, "LC-ωPBE-D3(BJ)": 68.6, "ωB97M-V in C-PCM": 76.5}, "energy_without_thermal_terms_by_ωB97M-V_kJ_per_mol": 20.5, "centre": "Si2", "centre's_charge": 1.93, "centre's_neighbours": [{"atoms": "Si2–O5", "group": "OH₂, which leaves", "length_ang": 1.704, "bond_order": 0.58, "charge": -0.76, "hydrogen_bonds_accepted": 0}, {"atoms": "Si2–O1", "group": "OH", "length_ang": 1.64, "bond_order": 0.75, "charge": -0.92, "hydrogen_bonds_accepted": 0, "angle_from_the_leaving_atom": 101}, {"atoms": "Si2–O3", "group": "OH", "length_ang": 1.623, "bond_order": 0.78, "charge": -0.92, "hydrogen_bonds_accepted": 1, "angle_from_the_leaving_atom": 101}, {"atoms": "Si2–O4", "group": "OH", "length_ang": 1.638, "bond_order": 0.75, "charge": -0.92, "hydrogen_bonds_accepted": 0, "angle_from_the_leaving_atom": 98}, {"atoms": "Si2–O9", "group": "O(C)", "length_ang": 2.53, "bond_order": 0.14, "charge": -0.69, "hydrogen_bonds_accepted": 0, "angle_from_the_leaving_atom": 176}]}, {"point": "intermediate 1", "what": "an adduct", "molecules": "SiC₂H₈O₆ + 3 H₂O", "free_energy_at_25_C_kJ_per_mol": {"ωB97M-V": 51.0, "PBE0-D3(BJ)": 50.6, "r²SCAN-D4": 46.3, "LC-ωPBE-D3(BJ)": 51.2, "ωB97M-V in C-PCM": 52.5}, "energy_without_thermal_terms_by_ωB97M-V_kJ_per_mol": -13.2, "centre": "Si2", "centre's_charge": 1.88, "centre's_neighbours": [{"atoms": "Si2–O5", "group": "OH₂, which leaves", "length_ang": 1.844, "bond_order": 0.43, "charge": -0.72, "hydrogen_bonds_accepted": 0}, {"atoms": "Si2–O1", "group": "OH", "length_ang": 1.662, "bond_order": 0.71, "charge": -0.91, "hydrogen_bonds_accepted": 1, "angle_from_the_leaving_atom": 91}, {"atoms": "Si2–O3", "group": "OH", "length_ang": 1.661, "bond_order": 0.72, "charge": -0.92, "hydrogen_bonds_accepted": 0, "angle_from_the_leaving_atom": 87}, {"atoms": "Si2–O4", "group": "OH", "length_ang": 1.66, "bond_order": 0.72, "charge": -0.92, "hydrogen_bonds_accepted": 0, "angle_from_the_leaving_atom": 87}, {"atoms": "Si2–O9", "group": "O(C)", "length_ang": 1.848, "bond_order": 0.47, "charge": -0.66, "hydrogen_bonds_accepted": 0, "angle_from_the_leaving_atom": 175}]}, {"point": "saddle 1", "what": "Between the two ends of its descents, Si2–O5 breaks.", "unstable_mode_per_cm": "128i", "that_mode_mostly_changes": ["Si2–O5"], "free_energy_at_25_C_kJ_per_mol": {"ωB97M-V": 62.6, "PBE0-D3(BJ)": 65.5, "r²SCAN-D4": 60.7, "LC-ωPBE-D3(BJ)": 68.1, "ωB97M-V in C-PCM": 63.6}, "energy_without_thermal_terms_by_ωB97M-V_kJ_per_mol": -4.2, "centre": "Si2", "centre's_charge": 1.9, "centre's_neighbours": [{"atoms": "Si2–O5", "group": "OH₂, which leaves", "length_ang": 2.242, "bond_order": 0.23, "charge": -0.73, "hydrogen_bonds_accepted": 0}, {"atoms": "Si2–O1", "group": "OH", "length_ang": 1.625, "bond_order": 0.79, "charge": -0.93, "hydrogen_bonds_accepted": 0, "angle_from_the_leaving_atom": 87}, {"atoms": "Si2–O3", "group": "OH", "length_ang": 1.645, "bond_order": 0.74, "charge": -0.91, "hydrogen_bonds_accepted": 0, "angle_from_the_leaving_atom": 83}, {"atoms": "Si2–O4", "group": "OH", "length_ang": 1.651, "bond_order": 0.71, "charge": -0.9, "hydrogen_bonds_accepted": 1, "angle_from_the_leaving_atom": 81}, {"atoms": "Si2–O9", "group": "O(C)", "length_ang": 1.747, "bond_order": 0.54, "charge": -0.67, "hydrogen_bonds_accepted": 0, "angle_from_the_leaving_atom": 177}]}, {"point": "the products' complex", "molecules": "SiC₂H₆O₅ + 4 H₂O", "free_energy_at_25_C_kJ_per_mol": {"ωB97M-V": 29.1, "PBE0-D3(BJ)": 29.8, "r²SCAN-D4": 27.1, "LC-ωPBE-D3(BJ)": 33.9, "ωB97M-V in C-PCM": 28.2}, "energy_without_thermal_terms_by_ωB97M-V_kJ_per_mol": -28.6, "centre": "Si2", "centre's_charge": 1.93, "centre's_neighbours": [{"atoms": "Si2–O5", "group": "OH₂, which leaves", "length_ang": 3.99, "bond_order": 0, "charge": -0.79, "hydrogen_bonds_accepted": 1}, {"atoms": "Si2–O1", "group": "OH", "length_ang": 1.626, "bond_order": 0.78, "charge": -0.93, "hydrogen_bonds_accepted": 0}, {"atoms": "Si2–O3", "group": "OH", "length_ang": 1.617, "bond_order": 0.8, "charge": -0.94, "hydrogen_bonds_accepted": 0}, {"atoms": "Si2–O4", "group": "OH", "length_ang": 1.624, "bond_order": 0.78, "charge": -0.94, "hydrogen_bonds_accepted": 0}, {"atoms": "Si2–O9", "group": "O(C)", "length_ang": 1.688, "bond_order": 0.6, "charge": -0.69, "hydrogen_bonds_accepted": 0}], "imaginary_modes_counted_as_real_per_cm": ["16i"]}], "barrier": {"at_25_C_kJ_per_mol": {"ωB97M-V": 69.8, "PBE0-D3(BJ)": 65.5, "r²SCAN-D4": 60.7, "LC-ωPBE-D3(BJ)": 68.6, "ωB97M-V in C-PCM": 76.5}, "range_over_the_methods_kJ_per_mol": 15.8, "that_range_as_percent_of_ωB97M-V's_barrier": 23, "by_ωB97M-V_it_runs": "from the separate reactants to held point 1", "its_parts_by_ωB97M-V_kJ_per_mol": {"energy_in_a_vacuum": 30.2, "the_continuum": -9.6, "zero_point_energy": -0.4, "thermal_enthalpy": -0.9, "minus_T_times_entropy": 50.6}, "the_same_rise_by_the_structures'_B3LYP-D4_kJ_per_mol": 56.9}, "rates": [{"celsius": 25, "barrier_by_ωB97M-V_kJ_per_mol": 69.8, "log10_of_the_rate_per_second_with_1_mol_per_L_of_etchant": {"ωB97M-V": 0.6, "PBE0-D3(BJ)": 1.3, "r²SCAN-D4": 2.2, "LC-ωPBE-D3(BJ)": 0.8, "ωB97M-V in C-PCM": -0.6}, "log10_of_the_dilute_rate_constant_from_the_separate_reactants_by_ωB97M-V_L_per_mol_s": 0.6}, {"celsius": 80, "barrier_by_ωB97M-V_kJ_per_mol": 80.0, "log10_of_the_rate_per_second_with_1_mol_per_L_of_etchant": {"ωB97M-V": 1.0, "PBE0-D3(BJ)": 1.6, "r²SCAN-D4": 2.3, "LC-ωPBE-D3(BJ)": 1.2, "ωB97M-V in C-PCM": 0.0}}], "net_reaction": {"about": "That bond's reaction with the neutral reagent, between separate molecules in the continuum with no explicit water, each at 1 mol/L but for water, which is pure. Against eight measured equilibria, ωB97M-V's net reactions are 28 kJ/mol (109%) too favourable for the four in which HF replaces a borate's OH, and 6 (47%) off on average for the rest.", "smiles": "CC(=O)O + O[Si](O)(O)O >> CC(=O)O[Si](O)(O)O + O", "free_energy_at_25_C_kJ_per_mol": {"ωB97M-V": 23.3, "PBE0-D3(BJ)": 24.9, "r²SCAN-D4": 24.7, "LC-ωPBE-D3(BJ)": 24.1, "CCSD(T)": 22.6, "ωB97M-V in C-PCM": 23.3}, "energy_without_thermal_terms_by_ωB97M-V_kJ_per_mol": 10.1}, "other_saddles_or_held_points": {"about": "These are the structures' own B3LYP-D4 energies, with no thermal terms, above the reactants' complex. None is on the paths above.", "list": [{"between": ["intermediate 1", "an adduct"], "is_a_saddle": true, "energy_kJ_per_mol": 50.9, "changing_bonds_ang": ["O–H 1.23", "O–H 1.19"]}, {"between": ["the reactants' complex", "an adduct"], "is_a_saddle": true, "energy_kJ_per_mol": 52.1, "changing_bonds_ang": ["Si–O 2.23"]}, {"between": ["the reactants' complex", "an adduct"], "is_a_saddle": true, "energy_kJ_per_mol": 66.5, "changing_bonds_ang": ["Si–O 2.01", "O–H 1.11", "O–H 1.32"]}]}, "starts_in_the_search": 9210, "doubts": ["Some of these results are doubtful; see the notes after them."], "series": ["Si–OH, with OH or OSiH₃ on the centre, in which what changes is the number of OSiH₃ groups on the centre", "Si–OH, with OH or F on the centre, in which what changes is the number of F groups on the centre", "Si(OH)₃ bound to a precursor's leftover group, in which what changes is the group that leaves", "Si–OH, with OH or CH₃ on the centre, in which what changes is the number of CH₃ groups on the centre", "Si(OH)₃–OH with each etchant"], "structures_ang": {"the separate cluster": ["O -0.570 -1.533 0.011", "Si 0.000 -0.001 0.001", "O -1.111 1.107 -0.460", "O 1.263 -0.134 -1.029", "O 0.416 0.558 1.480", "H -1.345 -1.737 0.555", "H -1.536 1.007 -1.324", "H 1.793 0.654 -1.218", "H 1.091 0.079 1.984"], "the reactants' complex": ["O 1.546 0.302 1.940", "Si 0.151 -0.318 1.389", "O 0.015 -1.838 1.963", "O -1.109 0.605 1.883", "O 0.264 -0.298 -0.262", "O 2.033 1.009 -1.712", "C 2.980 1.659 -1.059", "C 3.938 2.387 -1.954", "O 3.062 1.663 0.169", "O -2.062 -0.734 -1.601", "O -2.534 -2.716 2.206", "O -3.387 -0.496 0.812", "H 2.098 0.818 1.299", "H -0.898 -2.217 2.073", "H -2.006 0.321 1.585", "H -0.552 -0.466 -0.798", "H 1.390 0.529 -1.101", "H 3.382 3.112 -2.568", "H 4.702 2.903 -1.361", "H 4.412 1.669 -2.641", "H -2.118 -1.598 -2.041", "H -2.241 -0.083 -2.299", "H -2.988 -2.005 1.696", "H -2.712 -3.534 1.717", "H -3.089 -0.567 -0.124", "H -4.275 -0.107 0.790"], "held point 1": ["O 1.178 -0.390 1.360", "Si -0.157 0.133 0.564", "O -0.100 0.118 -1.058", "O -1.591 -0.165 1.296", "O -0.067 1.808 0.864", "O -0.205 -2.279 -1.921", "C -0.324 -2.933 -0.838", "C -0.401 -4.443 -0.906", "O -0.352 -2.376 0.300", "O -0.618 2.828 3.133", "O 1.158 3.433 -0.509", "O 0.878 2.032 -2.745", "H 1.293 -1.353 1.326", "H -0.129 -0.813 -1.492", "H -1.833 -1.105 1.308", "H 0.501 2.523 0.270", "H 0.173 2.347 -3.331", "H -0.751 -4.783 -1.890", "H -1.049 -4.837 -0.111", "H 0.614 -4.845 -0.742", "H -1.538 2.660 3.394", "H -0.081 2.443 3.845", "H 1.126 3.025 -1.423", "H -0.295 2.196 1.787", "H 0.474 1.300 -2.217", "H 2.096 3.476 -0.263"], "intermediate 1": ["O 0.810 0.105 -0.418", "Si -0.498 -0.104 0.586", "O -0.250 -0.120 2.228", "O -2.025 -0.127 -0.065", "O -0.699 1.723 0.734", "O 1.362 -2.455 -0.698", "C 0.384 -2.800 -0.016", "C 0.051 -4.245 0.232", "O -0.434 -1.950 0.540", "O -1.338 3.035 -1.421", "O 1.364 3.038 1.699", "O 0.629 1.659 -2.675", "H 1.220 -0.760 -0.673", "H -0.058 -0.994 2.595", "H -2.334 -1.005 -0.330", "H -1.002 2.230 -0.091", "H 0.774 1.099 -1.873", "H 0.766 -4.906 -0.272", "H -0.970 -4.450 -0.125", "H 0.062 -4.437 1.316", "H -0.664 2.613 -2.016", "H -2.201 2.781 -1.785", "H 1.332 3.125 2.665", "H 0.084 2.221 1.122", "H 1.446 2.170 -2.781", "H 2.188 2.556 1.522"], "saddle 1": ["O -0.424 1.205 -0.790", "Si -0.739 0.307 0.527", "O -1.529 0.973 1.807", "O 0.166 -1.048 0.792", "O 1.046 1.268 1.484", "O -1.963 -2.589 0.328", "C -2.617 -1.653 -0.141", "C -3.967 -1.831 -0.770", "O -2.185 -0.411 -0.141", "O 2.458 -1.648 -0.628", "O 3.324 0.792 0.105", "O 1.824 2.598 -1.353", "H 0.401 1.746 -0.893", "H -0.990 1.400 2.487", "H -0.403 -1.852 0.716", "H 1.921 1.057 1.061", "H 1.005 2.238 1.482", "H -4.274 -2.883 -0.748", "H -3.932 -1.468 -1.809", "H -4.701 -1.211 -0.232", "H 2.232 -1.719 -1.568", "H 1.602 -1.478 -0.168", "H 4.203 0.797 0.511", "H 3.160 -0.132 -0.222", "H 2.502 2.061 -0.884", "H 1.881 3.479 -0.954"], "the products' complex": ["O -0.921 -0.800 -0.718", "Si 0.222 0.339 -0.924", "O 0.975 0.122 -2.339", "O 1.244 0.443 0.333", "O 1.629 -3.228 0.177", "O -1.571 2.050 0.812", "C -1.239 2.528 -0.264", "C -1.625 3.893 -0.740", "O -0.478 1.860 -1.136", "O 2.482 -2.077 -2.165", "O -1.842 -0.582 1.842", "O 0.741 -1.460 2.168", "H -1.353 -0.866 0.168", "H 1.576 -0.677 -2.366", "H 1.156 -0.215 1.070", "H 1.286 -2.641 0.887", "H -2.718 -0.849 2.161", "H -0.712 4.481 -0.926", "H -2.156 3.804 -1.701", "H -2.256 4.398 -0.001", "H 2.206 -2.489 -1.307", "H 3.425 -1.879 -2.060", "H -1.878 0.388 1.717", "H 0.898 -3.834 -0.020", "H -0.216 -1.253 2.273", "H 1.124 -1.456 3.059"]}, "notes_on_the_results": {"doubts": ["The highest point of the climb is held point 1, and no saddle, so the barrier is only a rough one."]}, "run_times": ["search by a learned potential (OrbMol-v2) plus a model of solvation (26 atoms): 622 s on 32 vCPUs (AMD EPYC).", "convergence of saddles, with the descents to their ends, by B3LYP-D4 in C-PCM water, in PySCF, 5 runs (26 atoms): 261 to 734 s each on 8 vCPUs (AMD EPYC, Intel Xeon).", "relaxation of the lowest candidates by B3LYP-D4 in C-PCM water, in PySCF, 5 runs (26 atoms): 341 to 661 s each on 8 vCPUs (AMD EPYC, Intel Xeon).", "vibrations by B3LYP-D4 in C-PCM water, in PySCF, 12 runs (14 to 26 atoms): 131 to 975 s each on 16 vCPUs (AMD EPYC, Intel Xeon).", "def2-TZVPD single points in PySCF, in four functionals in SMD water, and in ωB97M-V also in C-PCM and a vacuum, 16 runs (3 to 26 atoms): 18 to 1,439 s each on 4 vCPUs (AMD EPYC, Intel Xeon).", "search by a learned potential (OrbMol-v2) plus a model of solvation, 4 runs (14 to 26 atoms): 91 to 960 s each on 16 vCPUs (AMD EPYC, Intel Xeon).", "relaxed scan of a bond by B3LYP-D4 in C-PCM water, in PySCF (26 atoms): 385 s on 8 vCPUs (AMD EPYC).", "search by a learned potential (OrbMol-v2) plus a model of solvation, 3 runs (3 to 9 atoms): 10 to 208 s each on 4 vCPUs (AMD EPYC).", "relaxation of the lowest candidates by B3LYP-D4 in C-PCM water, in PySCF, 5 runs (3 to 17 atoms): 17 to 272 s each on 4 vCPUs (AMD EPYC).", "vibrations by B3LYP-D4 in C-PCM water, in PySCF, 3 runs (3 to 9 atoms): 7 to 62 s each on 4 vCPUs (AMD EPYC)."]}